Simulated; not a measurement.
{"formula": "ZrAl3", "space_group": "I4/mmm", "property": "surface energy and work function", "of": {"face": "(1 0 1)", "terminations": ["half a plane of Al, with Al at 0.49 Å, Al at 0.98 Å, Al at 1.46 Å and Zr at 1.97 Å beneath it as cut", "half a plane of Al, with Al at 0.49 Å and Zr at 1.00 Å beneath it as cut"]}, "method": {"name": "r²SCAN on a slab", "program": "dft", "known_error": "In our r²SCAN tests, work functions were 0.2 eV too low on average and up to 0.7 (37 faces of 16 crystals), and five elements' mean surface energies within 21% of measurement; compounds' are untested."}, "notes": ["The surface stress is rough: in our test on one face of a metal, it went from 0.8 to 1.9 N/m with the mesh and the thickness.", "The cut leaves half of one plane on each side, and a face that ends in a whole plane can have very different values.", "The cut breaks 28.3 Al–Al (2.83 to 2.94 Å) and 22.6 Zr–Al (2.83 to 3.02 Å) bonds per nm², for the two new faces together.", "The slab's two sides differ, so its energy and stress are their means, and any pair of numbers is in the order of the terminations.", "The slab is bare and stoichiometric. A learned potential (PET-OMat) chose its cut and starting positions, from which r²SCAN relaxed it, with its middle held. A reconstruction may have been missed, and no other thickness was tried."], "caution": "The crystal's structure or ground state is in some doubt; see the notes after the results.", "values": {"mean_surface_energy_J_per_m2": 1.8, "work_function_eV": [4.01, 4.16], "mean_tensile_surface_stress_averaged_over_directions_N_per_m": 1.1, "outer_atoms_move_out_from_slab_middle_A": [{"Al": -0.06}, {"Al": -0.13}]}, "measured": ["Measured on ZrAl3 (phase not stated): work function 3.31 eV (1400 K, approximate)."], "structure": {"cell": {"a": 4.001, "c": 17.23}, "sites": [["Zr", "4e", 0, 0, 0.1189], ["Al", "4c", 0, 0.5, 0], ["Al", "4d", 0, 0.5, 0.25], ["Al", "4e", 0, 0, 0.3746]], "relaxed_in": "r²SCAN", "starting_structure": "a measured one from the Crystallography Open Database", "slab": {"atoms": 48, "thickness_A": 11.7, "surface_cell": {"a": 8.0, "b": 9.07, "gamma": 102.7}}}, "ground_state": {"method": "r²SCAN", "program": "dft", "energy_above_hull_meV_per_atom": 0, "magnetic_order": "none"}, "notes_on_the_results": {"notes": ["Another cut of this face gives 1.85 J/m², as the mean of its two sides.", "Another cut of this face gives 1.84 J/m².", "The remaining notes are on the crystal's structure and ground state.", "Only estimates put some other structures of this formula higher, so one may still be lower. They rest on stored DFT results in the DFT code's r²SCAN."]}, "run_times": {"this_property": ["The learned potential PET-OMat, first guess at the structure, which DFT may not use (8 atoms): 7 s on 4 vCPUs (Intel Xeon).", "The learned potential PET-OMat, screening and relaxations of candidate slabs, 3 runs (at most 112 atoms): from 23 s (1 face) to 2.1 min (14 faces) on 16 vCPUs (Intel Xeon), summing to 3.1 min.", "r²SCAN relaxation in a fixed cell, 5 runs (cell with vacuum): from 10 s (16 atoms, 81 k-points, 6 steps) to 65 s (48 atoms, 20 k-points, 6 steps) on 16 vCPUs (AMD EPYC), summing to 3.4 min.", "r²SCAN single point, 7 runs: from 21 s (16 atoms, 952 k-points) to 71 s (48 atoms, 42 k-points, cell with vacuum) on 16 vCPUs (AMD EPYC), summing to 5.1 min.", "r²SCAN single point, 3 runs: from 25 s (16 atoms, 196 k-points, cell with vacuum) to 48 s (8 atoms, 1,428 k-points) on 4 vCPUs (AMD EPYC), summing to 1.8 min.", "Together these used 3.2 vCPU-hours.", "These runs were for 5 cuts of its faces together."]}}